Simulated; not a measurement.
{"formula": "CaGa2S4", "space_group": "Fddd", "property": "point defect", "of": {"defect": "Ga on S's site", "site": ["S", "32h", 0.0008, 0.3439, 0.4986]}, "method": {"name": "DD-RSH-CAM supercell at one k-point, with the atoms held where r²SCAN left them after a search in PBEsol, and corrected for its size", "program": "VASP 6.6.1, with our DFT code for the band gap and the permittivities, and pydefect 0.10.1 for the correction"}, "notes": ["The remaining notes are on the crystal's structure and ground state.", "The gap in r²SCAN is typically 20 to 30% too narrow, by our tests."], "caution": "Some of these results are doubtful; see the notes after them.", "values": {"host_band_gap_eV": 4.7, "stable_charges": [3, 2, 1, -1, -2, -3], "further_charges_may_be_stable": true, "transition_levels": [{"charges": "+3/+2", "above_valence_band_eV": 1.71, "below_conduction_band_eV": 2.98}, {"charges": "+2/+1", "above_valence_band_eV": 1.76, "below_conduction_band_eV": 2.93}, {"charges": "+1/-1", "above_valence_band_eV": 3.05, "below_conduction_band_eV": 1.64}, {"charges": "-1/-2", "above_valence_band_eV": 3.51, "below_conduction_band_eV": 1.18}, {"charges": "-2/-3", "above_valence_band_eV": 4.37, "below_conduction_band_eV": 0.32}]}, "structure": {"origin_choice": 2, "cell": {"a": 12.15, "b": 20.129, "c": 20.23}, "sites": [["Ca", "8a", 0.125, 0.125, 0.125], ["Ca", "8b", 0.125, 0.125, 0.625], ["Ca", "16g", 0.125, 0.125, 0.3728], ["Ga", "32h", 0.0861, 0.3043, 0.2498], ["Ga", "32h", 0.1243, 0.2617, 0.7507], ["S", "32h", 0.0008, 0.3439, 0.4986], ["S", "32h", 0.0015, 0.2502, 0.6653], ["S", "32h", 0.0014, 0.0002, 0.9147], ["S", "32h", 0.0158, 0.0814, 0.7512]], "relaxed_in": "r²SCAN", "starting_structure": "a calculated one from the Materials Project"}, "ground_state": {"method": "r²SCAN", "program": "our DFT code", "energy_above_hull_meV_per_atom": 0, "magnetic_order": "none"}, "notes_on_the_results": {"notes": ["Charges from +3 to −3 were calculated, in a supercell of 56 atoms whose images lie 11.8 Å apart. There, at one mean-value k-point, away from Γ, VASP relaxed 26 defect structures with PBEsol, and then, with r²SCAN, the best at each charge that the defect held. A relaxation stops, often at its first step in the second functional, once it is predicted to gain under 4 meV more in the first or 8 meV in the second, and that gain is counted. One that runs out of steps may have up to 50 meV left. The size correction (after Kumagai and Oba) uses a static permittivity of 8.9 to 11.3 by axis. Of three sites it is on the one that is lowest at a charge of −3, by 0.11 and 0.18 eV in PBEsol. Its other charges were started only there, and on another site its levels may differ. Of the four sites that S has, only three were calculated.", "VASP then ran DD-RSH-CAM on seven of the defect's structures and on the perfect cell, with the atoms held. Those are the states that were stable in r²SCAN or might become so, and the hybrid hasn't tested any other charge. The valence-band top is the perfect cell's highest level, moved by r²SCAN's step from its k-point to the true top, and the gap of 4.7 eV is DD-RSH-CAM's by our DFT code. DD-RSH-CAM's share of exact exchange falls from 100% at short range to 19% at long range, which is the inverse of the crystal's electronic permittivity, and is half way between at 0.4 Å.", "As the Fermi level rises through the gap, the defect's charge seems to go from +3 to +2, then +1, then −1, then −2, then −3. (+3/+2) lies 1.71 eV above the valence-band top and 2.98 eV below the conduction-band bottom. (+2/+1) lies 1.76 eV above the valence-band top and 2.93 eV below the conduction-band bottom. (+1/−1) lies 3.05 eV above the valence-band top and 1.64 eV below the conduction-band bottom. It takes more than one electron at once (negative U), and there the charge 0 lies 0.28 eV higher. (−1/−2) lies 3.51 eV above the valence-band top and 1.18 eV below the conduction-band bottom. (−2/−3) lies 4.37 eV above the valence-band top and 0.32 eV below the conduction-band bottom.", "Counting from the valence-band top, the study from r²SCAN's energies, in HSE06's gap of 4.0 eV, has (+3/+2) at 1.22 eV; (+2/+1) at 1.27 eV; (+1/−1) at 2.55 eV; (−1/−2) at 2.90 eV; (−2/−3) at 3.80 eV. That puts (+3/+2) 2.73 eV, (+2/+1) 2.68 eV, (+1/−1) 1.40 eV, (−1/−2) 1.05 eV and (−2/−3) 0.15 eV below HSE06's conduction-band bottom.", "At a charge of −3, it has 3 Ga at 2.32 to 2.39 Å and 1 Ca at 2.84 Å, where S had 2 Ga at 2.25 to 2.30 Å and 2 Ca at 3.00 Å (of which 1 Ca is now 3.36 Å away), and lies 0.5 Å off the site, and one Ga atom has moved 1.3 Å towards the defect's site. At a charge of −2, with one unpaired electron and 58% of the atoms' spin on one Ga, it has 3 Ga at 2.33 to 2.40 Å and 2 Ca at 3.08 to 3.12 Å, where S had 2 Ga at 2.25 to 2.30 Å and 2 Ca at 3.00 Å, and one Ga atom has moved 1.1 Å towards the defect's site. At a charge of −1, it has 3 Ga at 2.37 to 2.63 Å and 1 Ca at 3.01 Å, where S had 2 Ga at 2.25 to 2.30 Å and 2 Ca at 3.00 Å (of which 1 Ca is now 3.57 Å away), and lies 0.7 Å off the site. At a charge of +1, it has 2 S at 2.34 to 2.78 Å and 2 Ga at 2.45 to 2.51 Å, where S had 2 Ga at 2.25 to 2.30 Å and 2 Ca at 3.00 Å (of which 2 Ca are now 3.43 to 4.85 Å away), and lies 1.7 Å off the site, and one Ga atom has moved 1.1 Å off its site. At a charge of +2, with one unpaired electron and 61% of the atoms' spin on two Ga, it has 2 S at 2.34 to 2.83 Å and 1 Ga at 2.52 Å, where S had 2 Ga at 2.25 to 2.30 Å and 2 Ca at 3.00 Å (of which 2 Ca are now 3.46 to 5.02 Å away and 1 Ga is now 3.51 Å away), and lies 1.9 Å off the site, and 2 Ga atoms have moved 0.9 to 1.1 Å off their sites.", "No charge more positive than +3 was calculated, though it may reach one, so a level may be missing. Only the nearest neighbours are listed, so longer bonds may be left out.", "The study in r²SCAN has these doubts, which the hybrid hasn't tested. A separate search, for the crystal's doping limits, found this defect lower, with a formation energy at the valence-band top of 5.75 eV at a charge of −1, though perhaps on another site. So a stable charge or a level may be missing or wrong here.", "The charge +2 is stable by only 0.03 eV, which is within this method's error, so it may not be stable at all. In the study in r²SCAN, the last electron at a charge of −3 is bound hardly more deeply, if at all, than one that traps itself in the perfect crystal, which gains perhaps 0.17 eV with its self-interaction avoided. So it may belong or pass to the host, and that charge may not be stable."], "on_the_method": {"known_error": "This sort of defect wasn't checked systematically, but donors' levels deeper than 0.1 eV were 0.4 eV from measured ones on average, and anion vacancies' 0.2 eV."}}, "run_times": {"this_property": ["Our DFT code, r²SCAN DFPT permittivity and Born charges with their ground state (56 atoms, 2×2×2 k-mesh, further k-points of its own for the field's response): 92 s on 16 vCPUs (AMD EPYC).", "Our DFT code, RPA@r²SCAN dielectric matrix at one q-point with its ground state (56 atoms, 1 k-point, 5,160 empty bands, 100 eV screening cutoff): 10 min on 16 vCPUs (AMD EPYC).", "Our DFT code, DD-RSH-CAM single point (56 atoms, 4 k-points): 2.8 min on 32 vCPUs (AMD EPYC).", "Our DFT code, DD-RSH-CAM's screened stand-in single point with band energies (56 atoms, 4 k-points, bands at 4 k-points): 8.0 min on 32 vCPUs (AMD EPYC).", "Our DFT code, r²SCAN single point (56 atoms, 2×2×2 k-mesh): 32 s on 4 vCPUs (AMD EPYC).", "Our DFT code, HSE06 single point with band energies (56 atoms, 4 k-points, bands at 4 k-points): 9.2 min on 32 vCPUs (AMD EPYC).", "Our DFT code, r²SCAN single point with band energies (56 atoms, 3×3×3 k-mesh, bands at 4 k-points): 23 s on 16 vCPUs (AMD EPYC).", "Our DFT code, r²SCAN DFPT Γ-point phonons, permittivity and Born charges with their ground state (56 atoms, 2×2×2 k-mesh, further k-points of its own for the field's response): 4.0 min on 16 vCPUs (AMD EPYC).", "pydefect, finite-size charge corrections, 35 runs: 2 to 3 s each on 4 vCPUs, summing to 76 s.", "Its runs, timed or not, include those on the perfect crystal, and the semilocal search for the defect's structures."]}}